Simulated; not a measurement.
{"formula": "Rb4Cu3Br10", "space_group": "I4/mmm", "property": "magnetocrystalline anisotropy and orbital moments", "method": {"name": "r²SCAN with spin–orbit coupling, by second variation with a local stand-in for r²SCAN's exchange–correlation kernel in the spins' response", "program": "dft", "known_error": "On 20 ferromagnetic metals in our tests, given their measured structures and orders, it had the measured easy direction for 15 and the anisotropy constant within a factor of two for 10, but another order can reverse its sign."}, "notes": ["These values belong to the calculated collinear order, which may well not be the real one, and another order would have others.", "The finest k-mesh has 648 points, with 257 empty bands and a smearing of 0.1 eV.", "In the calculated order, spins are parallel out to 5.09 Å, and opposed in all of the Cu1–Cu2 pairs at 5.19 Å and in none of the Cu1–Cu1 pairs at 7.20 Å. An element's sites are numbered as they come in the structure. The real crystal's pattern can be another.", "The remaining notes are on the crystal's structure and ground state.", "r²SCAN+U+rVV10 can choose the wrong magnetic order, or give one to a crystal that really has none."], "caution": "The crystal's structure or ground state is in some doubt; see the notes after the results.", "values": {"anisotropy_constant_MJ_per_m3": null}, "structure": {"cell": {"a": 5.094, "c": 37.173}, "sites": [["Rb", "4e", 0, 0, 0.3], ["Rb", "4e", 0, 0, 0.4321], ["Cu", "2a", 0, 0, 0], ["Cu", "4e", 0, 0, 0.1397], ["Br", "4c", 0, 0.5, 0], ["Br", "4e", 0, 0, 0.0682], ["Br", "4e", 0, 0, 0.2085], ["Br", "8g", 0, 0.5, 0.1359]], "relaxed_in": "r²SCAN+U+rVV10 (U = 3 eV on Cu)", "starting_structure": "a calculated one from the Alexandria database"}, "ground_state": {"method": "r²SCAN+U+rVV10", "program": "dft", "energy_above_hull_meV_per_atom": 18, "magnetic_order": "ferrimagnetic", "kind_of_order_is_decided_in_this_method": false}, "notes_on_the_results": {"notes": ["None of the figures below is given as a value, since it is an oxide or a halide that comes out as a metal, which is often false and then spoils the anisotropy.", "Spin–orbit coupling is added to the collinear state by second variation. In r²SCAN the spin moments within atomic spheres are Cu1 −0.05, Cu2 0.12 μB. This calculation leaves out the U, so its moments and gap differ from the ground state's.", "The easy axis comes out as c. Spins at right angles to it, along a, cost 0.0037 meV per magnetic atom more, so K = 0.0037 MJ/m³, to within about 0.0028 from the k-points and their smearing.", "Orbital moments within atomic spheres, in second variation, with the spins along c and then along a, and positive where parallel to the atom's spin: Cu1 0.002 and 0.003; Cu2 0.004 and 0.009; Br3 0.000 and 0.003; Br4 0.003 and 0.000 μB.", "The remaining notes are on the crystal's structure and ground state.", "The magnetic order is undecided, since the lowest states are too close to rank with confidence.", "The crystal comes out as a metal with its U, which suits insulators: a U favours moments, and an order of charges or orbitals that would open a gap can be missed."]}, "run_times": {"this_property": ["r²SCAN single point with force-theorem magnetic anisotropy, 2 runs (17 atoms, 81 k-points, spin-polarised): 2.6 min (648-point k-mesh for the non-self-consistent bands) and 2.8 min on 16 vCPUs.", "pymatgen, Ewald sums of magnetic dipoles: 1 s on 4 vCPUs (Intel Xeon).", "Together these used 87 vCPU-minutes."]}}